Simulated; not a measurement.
{"formula": "Y4AuTeS2", "space_group": "P2/m", "property": "electric field gradients and quadrupole couplings", "method": {"name": "r²SCAN", "program": "dft", "known_error": "These runs use's own PAW data, which differ from the ground state's."}, "notes": ["The gradients are for atoms at rest. Vzz is the tensor's principal value of largest size. A coupling is the size of eQVzz/h, for the isotope's tabulated quadrupole moment Q (Stone, IAEA, INDC(NDS)-0833, 2021). A site's number counts its element's sites in the structure's order.", "Spin–orbit coupling is left out, which can move the gradients at and beside Au and Te. In our tests it moved some heavy elements' by next to nothing, and Bi's in Bi₂Se₃ by over half.", "At Y1, Y2, Te, S1 and S2, a coarser mesh of k-points may change the gradient by up to a quarter, or by 0.04 × 10²¹ V/m² where it is small."], "caution": "Some of these results are doubtful; see the notes after them.", "values": {"sites": {"Y1": {"Vzz_1e21_V_per_m2": -2.11, "asymmetry": 0.52}, "Y2": {"Vzz_1e21_V_per_m2": 1.39, "asymmetry": 0.17}, "Au": {"Vzz_1e21_V_per_m2": -31.2, "asymmetry": 0.15, "Vzz_axis": "at 53° to its shortest bond (to Y)", "isotope": "197Au", "quadrupole_coupling_size_MHz": 412, "highest_NQR_line_MHz": 207}, "Te": {"Vzz_1e21_V_per_m2": 5.82, "asymmetry": 0.42}, "S1": {"Vzz_1e21_V_per_m2": -1.34, "asymmetry": 0.92, "isotope": "33S", "quadrupole_coupling_size_MHz": 2.24, "highest_NQR_line_MHz": 1.27}, "S2": {"Vzz_1e21_V_per_m2": -1.88, "asymmetry": 0.29, "isotope": "33S", "quadrupole_coupling_size_MHz": 3.16, "highest_NQR_line_MHz": 1.6}}}, "structure": {"cell": {"a": 7.033, "b": 3.981, "c": 7.296, "beta": 107.97}, "sites": [["Y", "2m", 0.2276, 0, 0.721], ["Y", "2n", 0.245, 0.5, 0.2669], ["Au", "1a", 0, 0, 0], ["Te", "1e", 0.5, 0.5, 0], ["S", "1f", 0, 0.5, 0.5], ["S", "1g", 0.5, 0, 0.5]], "relaxed_in": "r²SCAN", "starting_structure": "a calculated one from the Alexandria database"}, "ground_state": {"method": "r²SCAN", "program": "dft", "energy_above_hull_meV_per_atom": 69, "magnetic_order": "none"}, "notes_on_the_results": {"notes": ["By Löwdin's projections in the DFT code, Au's d orbitals hold 9.59 electrons, and dxy + dx²−y² − (dxz + dyz)/2 − dz² is +0.04, with z along the axis of Vzz. These counts move charge from anions to cations, so they compare only between sites with like neighbours, and to about 0.03 electron. A positive imbalance makes Vzz more positive, but uneven p orbitals, which aren't counted, often outweigh it.", "The gradient at Au is less sure than the known error says. Those of linear gold(I) were 11 to 38% too small, and those of square-planar gold(III) up to 1.9 mm/s off, most of all where the measured one is near zero.", "Where the asymmetry is near 1, Vzz's sign and axis say little."]}, "run_times": {"this_property": ["r²SCAN single point with electric field gradients (8 atoms, 2,112 k-points): 3.2 min on 16 vCPUs (Intel Xeon).", "r²SCAN single point with electric field gradients on a coarser k-mesh as a check (8 atoms, 1,008 k-points): 49 s on 4 vCPUs (Intel Xeon).", "r²SCAN single point (8 atoms, 480 k-points): 16 s on 16 vCPUs (Intel Xeon).", "Together these used 59 vCPU-minutes."]}}